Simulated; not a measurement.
{"material": "amorphous Si₆₆Na₃₄ oxide", "nominal_atomic_percent": {"Na": 13.65, "O": 59.84, "Si": 26.51}, "how_its_cells_were_made": "The learned potential PET-MAD-S 1.6 cooled 6 melts of about 102 atoms (starting temperature 3700 to 4400 K) at 80 to 96 K/ps, with its pressure corrected to DFT's, to 45% of their starting temperature, and then to 300 K in a few ps. VASP, in r²SCAN+rVV10 without spin, then relaxed each glass's atoms and volume at 0 K. Springs kept the hot anions from pairing. So fast a quench leaves more disorder than a real glass has, and the composition may really crystallise or unmix.", "cell": "Number 2 of 6. One cell's values scatter about the glass's.", "atoms_in_the_cell": {"Na": 14, "O": 61, "Si": 27}, "structure": {"method": "A learned potential's quench, last relaxed in r²SCAN+rVV10 by our DFT code.", "cubic_cell_side_angstrom": 11.209, "positions_angstrom": {"Na": [[1.02, 4.81, 7.98], [0.26, 7.45, 5.95], [3.79, 0.33, 4.43], [0.83, 0.52, 3.5], [4.73, 7.73, 0.02], [10.64, 4.58, 4.99], [2.53, 10.53, 6.92], [3.39, 6.29, 3.47], [5.31, 0.27, 1.49], [5.88, 9.22, 3.32], [6.07, 0.22, 6.52], [9.44, 5.37, 1.76], [5.28, 3.94, 0.51], [4.98, 5.37, 6.58]], "O": [[6.25, 1.3, 10.59], [0.45, 9.97, 1.28], [7.07, 8.55, 10.01], [1.81, 8.45, 7.12], [6.74, 4.93, 2.23], [7.87, 0.09, 8.87], [4.34, 7.45, 7.28], [4.04, 2.6, 9.8], [1.63, 1.94, 1.82], [2.52, 4.36, 1.94], [1.23, 0.66, 5.7], [9.25, 8.9, 0.25], [8.53, 1.13, 4.46], [9.34, 10.55, 2.19], [4.91, 1.15, 8.19], [6.58, 8.87, 7.5], [3.74, 2.58, 6.53], [2.74, 10.63, 2.64], [2.7, 9.24, 0.3], [6.71, 9.56, 1.19], [6.02, 0.23, 4.01], [0.39, 1.61, 10.69], [7.66, 2.0, 6.73], [8.05, 6.71, 8.4], [0.11, 3.84, 0.85], [4.55, 5.65, 10.45], [2.89, 2.59, 3.99], [10.42, 8.03, 2.45], [5.84, 3.57, 7.89], [7.58, 1.34, 2.12], [8.8, 0.91, 11.14], [10.28, 2.24, 6.19], [4.55, 9.86, 6.06], [9.07, 9.05, 8.28], [10.5, 11.17, 8.95], [2.0, 4.76, 10.54], [0.53, 6.28, 3.97], [6.54, 2.85, 3.97], [3.42, 4.35, 8.28], [5.96, 7.73, 5.29], [7.49, 7.0, 0.81], [1.8, 10.95, 9.47], [0.9, 1.85, 8.11], [6.61, 5.25, 4.83], [4.15, 11.14, 10.56], [9.2, 11.09, 6.64], [3.36, 4.94, 5.2], [1.33, 3.36, 5.99], [0.73, 6.25, 1.26], [4.31, 2.32, 1.71], [8.86, 4.28, 3.67], [5.12, 7.12, 2.21], [8.21, 4.47, 7.22], [1.87, 8.14, 2.57], [8.45, 6.82, 5.87], [10.46, 5.83, 7.19], [10.29, 1.68, 1.85], [7.55, 7.19, 3.36], [8.01, 2.69, 9.23], [2.49, 6.59, 8.93], [3.53, 9.02, 9.1]], "Si": [[2.93, 7.87, 8.04], [2.98, 10.08, 10.16], [0.58, 7.13, 2.66], [7.29, 4.26, 3.68], [1.41, 4.85, 0.83], [2.97, 2.79, 2.35], [10.17, 9.33, 1.51], [8.9, 5.95, 7.22], [4.82, 1.18, 9.81], [6.6, 6.58, 2.12], [2.0, 9.56, 1.76], [2.9, 3.47, 5.4], [8.96, 0.78, 1.54], [8.96, 1.35, 5.98], [0.3, 2.24, 0.96], [0.68, 1.92, 6.46], [9.2, 10.64, 8.19], [5.28, 8.56, 6.54], [0.6, 0.81, 9.32], [7.66, 8.26, 8.55], [7.41, 3.22, 7.79], [7.61, 8.59, 0.34], [3.27, 5.32, 9.62], [7.08, 1.35, 3.69], [7.19, 6.77, 4.87], [4.31, 2.9, 8.08], [7.75, 1.26, 9.98]]}}, "density": {"method": "The volume that VASP's r²SCAN+rVV10 gave after the learned potential's quench.", "known_error": "It was 4% from the measured density (root mean square) in 45 oxide glasses and dense films.", "g_per_cm3": 2.42}, "thermal_conductivity": {"method": "Calculated by the harmonic theory of Allen and Feldman, in r²SCAN+rVV10 without spin, by our plane-wave PAW DFT code. That relaxed the cell's atoms again at its volume, to 0.003 eV/Å, and found its force constants by perturbation theory, at 500 eV and Γ. They were interpolated to 4×4×4 wavevectors, with the long-ranged forces of the Born charges. A mode's diffusivity sums its couplings to the others by the heat flux, and we gave that sum's delta function a Gaussian's standard deviation of 1.3 meV, which is four spacings of the lower half of the modes. The modes have Bose–Einstein statistics, and the structure is frozen at every temperature. Anharmonicity, the long free paths of sound waves, any electrons' heat and a film's interfaces are left out.", "known_error": "It usually reads low, and it failed its check on films. For about 55 bulk oxide glasses at room temperature, it gave a median 0.8 of the measured value, and 0.65 to 1.1 for eight in ten. About a quarter of those were measured as diffusivities, which we multiplied by our own heat capacities. For 19 oxide and nitride films the median was 0.8 too, but that range was 0.5 to 1.6, and it predicted the changes between one laboratory's films no better than assuming none. In–Zn and In–Ga–Zn oxides read 0.45 to 0.75, and no oxide of Hf or Zr could be checked. Other temperatures are nearly unchecked, and the cold values can be much lower still, as Si₃N₄'s was at 100 K.", "at_300_k_w_per_m_k": 0.816, "along_x_y_and_z_at_300_k_w_per_m_k": [0.703, 0.867, 0.879], "by_temperature_w_per_m_k": {"100 K": 0.432, "150 K": 0.585, "200 K": 0.688, "250 K": 0.762, "300 K": 0.816, "400 K": 0.892, "500 K": 0.939, "600 K": 0.97}}, "dielectric_response": {"method": "Perturbation theory in r²SCAN+rVV10 by our DFT code, on a shifted 2×2×2 mesh, with the ions' part from the harmonic modes at Γ. One soft mode can dominate that part in a cell.", "known_error": "These weren't themselves checked against measurements. In 356 oxide cells both constants were a median 2% above those of a method in VASP, whose static constant erred by about 25% against measured oxides. That one was 1.6 to 1.8 times too high for five of nine films with much La or Zr, and only 0.4 to 0.6 of the four highest measured constants, those of Nb₂O₅, SrTa₂O₆, LaLuO₃ and a bismuth borate.", "electronic_dielectric_constant": 2.25, "static_dielectric_constant": 5.67, "mean_born_charges_e": {"Na": 1.08, "O": -1.61, "Si": 3.07}}, "run_times": ["r²SCAN+rVV10 relaxation, perturbation theory with a field and Allen–Feldman sums in our DFT code (102 atoms): 451 s on 16 vCPUs (AMD EPYC)."]}